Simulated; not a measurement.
{"formula": "SmErCr2O8", "space_group": "F222", "property": "refractive index and optical absorption", "method": {"name": "r²SCAN+U by independent particles, moved to HSE06's gap, without excitons, local fields, phonons or spin–orbit coupling", "program": "our DFT code", "known_error": "We have no test on magnets or with 4f electrons held in the core, and in our tests on 54 other crystals with direct gaps over 1.2 eV, it missed the refractive index measured below the gap by 3% on average."}, "notes": ["HSE06 can hold up moments and open a false gap in a compound that is really a metal, as many with one d electron or a mixed valence are.", "The onsets share the error of HSE06's gap. In our tests on 44 magnetic insulators of 3d metals, HSE06 missed the measured gap, mostly an edge of absorption, by 0.7 eV on average, and was usually too wide.", "Coordinates of k are in the reciprocal axes of the conventional cell.", "The remaining notes are on the crystal's structure and ground state.", "Sm and Er are calculated as trivalent, with their 4f electrons held in the core, so those moments and levels are left out. Their PAW files are pslibrary's, regenerated with an added f projector that was set by agreement with VASP.", "Sm's empty 4f level may really lie below the conduction band, and narrow the gap.", "r²SCAN+U can choose the wrong magnetic order, or give one to a crystal that really has none.", "With a U, an order of the d orbitals can distort a crystal far more than it really does."], "values": {"refractive_index_at_long_wavelengths": 2.15, "electronic_permittivity": 4.64, "refractive_index_at_589_nm": 2.51, "refractive_index_at_589_nm_by_polarisation": {"along a": 2.62, "along b": 2.44, "along c": 2.46}, "birefringence_at_long_wavelengths": 0.181, "birefringence_at_589_nm": 0.177, "abbe_number": null, "onset_of_direct_absorption_at_1_per_μm_eV": 2.3, "onset_above_band_gap_eV": 0.31, "onset_of_direct_absorption_at_10_per_μm_eV": 2.34, "direct_absorption_at_589_nm_per_μm": 0, "efficiency_of_an_ideal_solar_cell_0.5_μm_thick_by_direct_absorption_percent": 9.6}, "structure": {"cell": {"a": 6.259, "b": 10.072, "c": 10.156}, "sites": [["Sm", "4a", 0, 0, 0], ["Er", "4c", 0.25, 0.25, 0.25], ["Cr", "4b", 0, 0, 0.5], ["Cr", "4d", 0.25, 0.25, 0.75], ["O", "16k", 0.0732, 0.1574, 0.8362], ["O", "16k", 0.1697, 0.0909, 0.4056]], "relaxed_in": "r²SCAN+U (U = 1 eV on Cr)", "starting_structure": "a calculated one from the Alexandria database"}, "ground_state": {"method": "r²SCAN+U", "program": "our DFT code", "energy_above_hull_meV_per_atom": 7, "magnetic_order_without_4f_moments": "ferromagnetic"}, "notes_on_the_results": {"notes": ["Every transition is moved up by 1.71 eV, which makes the least direct gap 2.30 eV, as in HSE06. The band gap in HSE06 is 1.99 eV, and without phonons nothing is absorbed between the two.", "The transition across r²SCAN+U's least direct gap, at a point near k = (0.18, 0.74, 0), is weak: its Kane energy 2|p|²/m is 0.02 eV, as a mean over polarisations (0.01 along a, 0.05 along b and 0.00 along c). No transition at that point up to 3.0 eV higher has a mean Kane energy of 1 eV. But absorption is strong just above that gap, so the transition across the least direct gap doesn't describe the edge.", "Up to 9 eV, the mean ε₂, smoothed by 0.1 eV, has 5 peaks, of which the lowest in energy and the most prominent are 6.4 at 2.5 eV, 2.7 at 4.7 eV, 3.2 at 5.7 eV and 5.8 at 7.6 eV.", "The mean index doesn't rise from 656 nm to 486, where it is 2.36 and 1.30, so it has no Abbe number.", "Sunlight (AM1.5G) offers 14.8 mA/cm² above the band gap of 1.99 eV, of which a film 500 nm thick on a mirror, with no reflection at its front, absorbs 6.2 by direct transitions. With only the radiative loss of a perfect absorber with that gap, a film's efficiency would be 9.6%. With so indirect a gap a real film also absorbs with a phonon's help, as silicon does, and could be far more efficient. That is as uncertain as the absorption near the edge.", "The shift exceeds the gap that it corrects, so the strength of the absorption near the edge is uncertain. Where that absorption is strong, the index is uncertain too, even at long wavelengths. In a magnet one shift for all transitions is crude, and those within an ion's own shell, which colour many such crystals, are missing. The 4f electrons of Sm and Er are held in the core, so every transition from or to them is missing, and the real crystal can absorb light below these onsets.", "The remaining notes are on the crystal's structure and ground state.", "The crystal's structure is within 0.1 Å of space group I-4m2.", "The crystal's relaxation began in space group I-4m2 with 12 atoms in the primitive cell, and didn't keep that symmetry.", "In our tests on oxides of tetravalent or pentavalent Cr, so narrow a gap in r²SCAN with a U was typically a quarter of HSE06's. So it may be several times too narrow, though the only one that we could set against measurement was too wide."]}, "run_times": {"this_property": ["Our DFT code, HSE06 single point with band energies (12 atoms, 45 k-points, bands at 10 k-points, spin-polarised): 3.4 min on 16 vCPUs (AMD EPYC).", "Our DFT code, r²SCAN+U single point with independent-particle optics (12 atoms, 256 k-points, 106 bands, k·p interpolation between the k-points, spin-polarised): 2.1 min on 4 vCPUs (AMD EPYC).", "Our DFT code, r²SCAN+U single point with independent-particle optics (12 atoms, 256 k-points, 1 k-point for the optics, 36 empty bands, spin-polarised): 90 s on 4 vCPUs (AMD EPYC).", "Together these used 69 vCPU-minutes."]}}